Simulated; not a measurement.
{"formula": "WNi5Ir6", "space_group": "Immm", "property": "magnetic ground state among collinear orders", "method": {"name": "r²SCAN", "program": "dft", "known_error": "On metals of V to Ni other than oxides and halides in our tests, it told rightly whether a magnet has a net moment or is an antiferromagnet in 82 of 96, made strong magnets' net moments 14% too large on average, and gave moments to 13 of 22 that have no magnetic order. Its competing phases and elements may have used any of our builds. Put on one zero, their energies agreed within 0.13 meV per atom in nine of ten, but about one magnetic run in fifty ended in another state."}, "notes": ["The moments are spins alone, and a site's is that within a sphere whose radius is about 0.4 of its atom's shortest bond.", "A label such as Ni1 counts that element's sites, in the structure's order.", "The values with spin–orbit coupling rest on a further run, with no atom moved and the spins started along c. All the others leave it out.", "Moments that are too large can reverse the polarisation's sign, as they do in iron.", "In our tests r²SCAN made most magnetic metals' net moments too large, a few by over half. A weak moment can be several times too large, and even a large one may not be real."], "caution": "Some of these results are doubtful; see the notes after them.", "structure": {"cell": {"a": 3.809, "b": 7.124, "c": 11.405}, "sites": [["W", "2a", 0, 0, 0], ["Ni", "2d", 0.5, 0, 0.5], ["Ni", "4i", 0, 0, 0.3326], ["Ni", "4j", 0.5, 0, 0.1597], ["Ir", "4h", 0, 0.2422, 0.5], ["Ir", "8l", 0, 0.2525, 0.1688]], "relaxed_in": "r²SCAN", "starting_structure": "a calculated one from the Alexandria database"}, "values": {"magnetic_order": "ferrimagnetic", "kind_of_order_is_decided_in_this_method": false, "net_moment_μB_per_formula_unit": 1.46, "magnetisation_T": 0.11, "site_moments_μB": {"W": -0.03, "Ni1": 0.74, "Ni2": -0.38, "Ni3": 0.45, "Ir1": 0.14, "Ir2": 0.09}, "spin_polarisation_at_fermi_level_percent": -14, "with_spin_orbit": {"sizes_of_spin_moments_μB": {"Ni": {"from": 0.31, "to": 0.65}}, "net_spin_moment_μB_per_formula_unit": 1.22}, "without_it_on_the_same_k_points": {"sizes_of_spin_moments_μB": {"Ni": {"from": 0.4, "to": 0.75}}, "net_spin_moment_μB_per_formula_unit": 1.51}, "list_of_orders": [{"order": "the ground state's order (spins opposed in all of the Ni1–Ni2 pairs at 2.70 Å, none of the Ni1–Ni1 pairs at 3.81 Å, none of the Ni2–Ni2 pairs at 4.46 Å and none of the Ni1–Ni1 pairs at 6.99 Å)", "energy_meV_per_magnetic_atom": 0}, {"order": "spins opposed in none of the Ni1–Ni2 pairs at 2.70 Å, none of the Ni1–Ni1 pairs at 3.81 Å, all of the Ni2–Ni2 pairs at 4.46 Å and all of the Ni1–Ni1 pairs at 6.99 Å (0.2 to 0.6 μB on only 3/5 of the Ni)", "energy_meV_per_magnetic_atom": 4.3}, {"order": "spins opposed in half of the Ni1–Ni2 pairs at 2.70 Å, all of the Ni1–Ni1 pairs at 3.81 Å, half of the Ni2–Ni2 pairs at 4.46 Å and half of the Ni1–Ni1 pairs at 6.99 Å (0.2 to 0.6 μB on Ni)", "energy_meV_per_magnetic_atom": 6.2}]}, "ground_state": {"method": "r²SCAN", "program": "dft", "energy_above_hull_meV_per_atom": 79}, "notes_on_the_results": {"notes": ["By their coarse meshes of k-points, the list's energies can be several meV off.", "The polarisation is averaged over about 0.1 eV, and is negative since it favours the minority spin.", "The magnetic order is undecided, since the lowest states are too close to rank with confidence. One of them has opposed spins and no net moment, and the values are for another. Spins are opposed in all of the Ni1–Ni2 pairs at 2.70 Å and in all of the Ni2–Ni3 pairs at 2.74 Å.", "This is the lowest state found from 26 collinear starts. The list's distances and energies, per Ni, are from rougher runs with fewer k-points, on the structure relaxed from parallel spins. Some spins of a parallel start turned over by themselves, so there is no relaxed parallel state to compare with. The list leaves out further states, from +7.5 up."]}}